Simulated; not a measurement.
{"formula": "BaCu2CrS4", "space_group": "I222", "property": "phonon spectrum", "method": {"name": "harmonic phonons by finite displacements in r²SCAN", "program": "Our DFT code for the forces and phonopy 4.13 for the interpolation, with our own scripts for the force constants and sums", "known_error": "In our tests of r²SCAN, 11 of 136 crystals with a measured structure had an imaginary mode, and in 7 crystals whose lowest mode was at 20i to 73i cm⁻¹, VASP's lay within 9 cm⁻¹ of it."}, "notes": ["The force constants are from frozen waves at 6 distinct wavevectors, on a superlattice that is at least 12 Å across.", "Its magnetic state has less symmetry than its space group, as has any distortion that comes with it, which can split modes, and where it makes two kinds of one named point, the softer is listed.", "The zone's boundary is listed only where a wave doubles the cell.", "A negative frequency is an imaginary one.", "Wavevectors q are in the reciprocal axes of the conventional cell.", "The remaining notes are on the crystal's structure and ground state.", "r²SCAN can choose the wrong magnetic order, or give one to a crystal that really has none."], "caution": "Some of these results are doubtful; see the notes after them.", "values": {"has_imaginary_modes": true, "most_imaginary_frequency_cm-1": -40, "most_imaginary_at": "q = (0, 0, 1)", "highest_frequency_cm-1": 420, "optical_frequencies_at_gamma_cm-1": [-38, -34, 45, 51, 74, 114, 114, 126, 138, 154, 163, 184, 204, 293, 296, 340, 358, 362, 399, 400, 404], "frequencies_at_zone_boundary_cm-1": {"q = (0, 0, 1)": [-40, 20, 36, 61, 68, 74, 78, 88, 111, 118, 121, 139, 148, 154, 187, 204, 259, 314, 345, 357, 358, 393, 414, 416], "q = (1/2, 1/2, 0)": [-35, -3, 44, 46, 56, 65, 72, 96, 104, 116, 118, 138, 150, 159, 186, 205, 287, 295, 338, 357, 364, 404, 409, 415], "q = (1/2, 0, 1/2)": [-30, -5, 37, 49, 62, 79, 88, 93, 95, 104, 115, 138, 151, 163, 184, 204, 286, 295, 343, 355, 364, 402, 411, 414], "q = (0, 1/2, 1/2)": [-26, -14, 38, 49, 52, 58, 68, 98, 104, 112, 121, 139, 152, 160, 190, 200, 277, 306, 338, 360, 362, 399, 402, 420]}, "dispersion_cm-1": {"(ζ, 0, 0)": {"ζ = 0": [-38, -34, 0, 0, 0, 45, 51, 74, 114, 114, 126, 138, 154, 163, 184, 204, 293, 296, 340, 358, 362, 399, 400, 404], "ζ = 1/4*": [-32, -29, 32, 38, 50, 52, 74, 76, 108, 111, 115, 138, 158, 158, 184, 204, 290, 294, 340, 358, 362, 402, 403, 407], "ζ = 1/2*": [-34, 10, 38, 56, 59, 66, 77, 91, 103, 111, 114, 138, 153, 159, 188, 199, 288, 291, 342, 356, 364, 404, 407, 413], "ζ = 3/4*": [-40, 26, 38, 53, 65, 75, 76, 85, 112, 115, 120, 138, 152, 152, 191, 199, 270, 310, 336, 357, 366, 397, 412, 416], "ζ = 5/6*": [-40, 24, 38, 59, 63, 74, 77, 86, 113, 115, 121, 139, 149, 153, 189, 202, 264, 313, 338, 358, 364, 395, 413, 416], "ζ = 1": [-40, 20, 36, 61, 68, 74, 78, 88, 111, 118, 121, 139, 148, 154, 187, 204, 259, 314, 345, 357, 358, 393, 414, 416]}, "(0, ζ, 0)": {"ζ = 0": [-38, -34, 0, 0, 0, 45, 51, 74, 114, 114, 126, 138, 154, 163, 184, 204, 293, 296, 340, 358, 362, 399, 400, 404], "ζ = 1/4*": [-38, -22, 20, 30, 35, 45, 58, 75, 107, 121, 124, 139, 153, 161, 187, 201, 288, 299, 337, 358, 365, 397, 404, 406], "ζ = 1/2*": [-33, -18, 30, 51, 55, 60, 68, 81, 104, 120, 124, 139, 151, 158, 194, 195, 277, 306, 336, 359, 366, 396, 410, 411], "ζ = 3/4*": [-33, -12, 35, 60, 68, 68, 76, 87, 107, 119, 122, 139, 149, 155, 189, 201, 264, 312, 340, 358, 362, 394, 413, 415], "ζ = 1": [-40, 20, 36, 61, 68, 74, 78, 88, 111, 118, 121, 139, 148, 154, 187, 204, 259, 314, 345, 357, 358, 393, 414, 416]}, "(0, 0, ζ)": {"ζ = 0": [-38, -34, 0, 0, 0, 45, 51, 74, 114, 114, 126, 138, 154, 163, 184, 204, 293, 296, 340, 358, 362, 399, 400, 404], "ζ = 1/4*": [-40, -30, 24, 29, 33, 50, 59, 77, 110, 113, 125, 138, 154, 162, 185, 204, 282, 304, 341, 358, 361, 399, 402, 407], "ζ = 5/12*": [-41, -24, 36, 39, 44, 57, 77, 80, 103, 112, 123, 138, 154, 161, 187, 204, 275, 308, 343, 358, 361, 399, 405, 410], "ζ = 1/2*": [-41, -19, 40, 42, 50, 61, 83, 86, 100, 112, 122, 138, 153, 160, 187, 204, 271, 310, 344, 358, 360, 398, 407, 412], "ζ = 3/4*": [-40, 14, 38, 56, 61, 70, 84, 88, 110, 111, 121, 139, 150, 156, 187, 204, 262, 313, 345, 358, 359, 395, 413, 415], "ζ = 1": [-40, 20, 36, 61, 68, 74, 78, 88, 111, 118, 121, 139, 148, 154, 187, 204, 259, 314, 345, 357, 358, 393, 414, 416]}}, "density_of_states": {"bin_width_cm-1": 25, "percent_of_modes": [1, 6, 12, 7, 12, 4, 8, 5, 4, 0, 1, 5, 2, 4, 8, 2, 11], "percent_imaginary": 7.3}, "mean_frequency_cm-1": null, "zero_point_energy_meV_per_atom": null, "vibrational_entropy_J_per_K_mol_atoms": null, "isochoric_heat_capacity_J_per_K_mol_atoms": null}, "structure": {"cell": {"a": 6.002, "b": 7.379, "c": 8.155}, "sites": [["Ba", "2a", 0, 0, 0], ["Cu", "4j", 0, 0.5, 0.153], ["Cr", "2c", 0, 0, 0.5], ["S", "8k", 0.2066, 0.1713, 0.3378]], "relaxed_in": "r²SCAN", "starting_structure": "a calculated one from the Alexandria database"}, "ground_state": {"method": "r²SCAN", "program": "our DFT code", "energy_above_hull_meV_per_atom": 123, "magnetic_order": "antiferromagnetic"}, "notes_on_the_results": {"notes": ["No Born charges could be had, so the LO–TO splitting is left out near Γ, and the top of each band of modes may be too low. So may the highest frequency, and any gap between the bands may be too wide or not be real.", "There are imaginary modes at 6 of the 6 wavevectors that were calculated. The lowest calculated mode is 40i cm⁻¹ at the zone-boundary point q = (0, 0, 1). It has 89% of its kinetic energy on Cu. Cu moves furthest. So the crystal would distort at 0 K, unless zero-point motion prevents it. Heat can make such a structure stable, which harmonic phonons can't show.", "The sums over the modes don't count as values, since they need every mode to be real. With every imaginary mode, which is 7.3% of all, taken as a real one of the same size, the sums over the zone give a mean frequency of 186 cm⁻¹, a zero-point energy of 34.5 meV per atom, and at 298 K an entropy of 37.5 and a heat capacity of 22.7 J/(K·mol of atoms). The lowest gap in the spectrum runs from 126 to 138 cm⁻¹.", "The forces are those of its calculated antiferromagnetic order at 0 K.", "The dispersion's lines are in the reciprocal axes of the conventional cell, and run from Γ up to the wave that doubles the primitive cell. A point with * is interpolated, which is least sure for the lowest branches, and can make a real mode imaginary. A mode with * that lies below the lowest calculated one may be the interpolation's own error. The moments make some equivalent directions unlike. Each line is only one of those, and its indices don't say which. Without the LO–TO splitting, its longitudinal modes may be too low at ζ = 0, and any interpolated point is less sure.", "The remaining notes are on the crystal's structure and ground state.", "Without a U, the gap in r²SCAN of a compound with moments on an open d shell can be several times too narrow."]}, "run_times": {"this_property": ["Our DFT code, r²SCAN single point, 114 runs (spin-polarised): from 26 s (16 atoms, 180 k-points) to 6.5 min (32 atoms, 90 k-points) on 16 vCPUs, summing to 5.3 h.", "Our DFT code, PBEsol+U single point, 6 runs (16 atoms, spin-polarised): from 12 s (18 k-points, light settings) to 31 s (30 k-points) on 4 vCPUs (Intel Xeon), summing to 1.8 min.", "Our DFT code, PBEsol+U single point, 2 runs (16 atoms, spin-polarised): 26 s (128 k-points) and 28 s (108 k-points) on 16 vCPUs (Intel Xeon).", "Our DFT code, PBEsol+U search for the lowest filling of the orbitals, 2 runs (16 atoms, 9 k-points, spin-polarised, light settings): 25 to 27 s each on 4 vCPUs (Intel Xeon).", "Our DFT code, PBEsol+U relaxation (16 atoms, 48 k-points, spin-polarised, 12 steps): 16 s on 16 vCPUs (AMD EPYC).", "Our DFT code, PBEsol+U single point with band energies, 2 runs (16 atoms, 108 k-points, spin-polarised): 22 s (bands at 31 k-points) and 55 s (bands at 132 k-points) on 16 vCPUs (Intel Xeon).", "phonopy, phonon spectrum and thermal properties from given force constants (8 atoms): 2 s on 4 vCPUs (AMD EPYC).", "phonopy, phonon density of states from given force constants (8 atoms): 2 s on 4 vCPUs (AMD EPYC).", "phonopy, phonon dispersion from given force constants (8 atoms): 2 s on 4 vCPUs (AMD EPYC).", "Together these used 86 vCPU-hours."]}}